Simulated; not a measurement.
{"material": "K₀.₅Ag₀.₅TaO₃/KTaO₃ on K₀.₅Ag₀.₅TaO₃(001)", "family": "junctions of perovskite oxides", "design": {"substrate": "K0.5Ag0.5TaO3", "face": "001", "first": "K0.5Ag0.5TaO3", "second": "KTaO3"}, "junction": "K₀.₅Ag₀.₅TaO₃/KTaO₃ on K₀.₅Ag₀.₅TaO₃(001)", "structure": "perovskite", "substrate": "K₀.₅Ag₀.₅TaO₃", "face": "(001)", "method": {"program": "dft", "version": "0.2.0 for most permittivities and relaxations of superlattices", "settings": "PAW at 520 eV. Each layer is relaxed in r²SCAN as a strained bulk crystal. Its band edges are those of a dielectric-dependent hybrid, which is PBE0 with its share of exact exchange set once to the inverse of the layer's electronic permittivity in r²SCAN. r²SCAN adds the shifts from a finer k-mesh and from spin–orbit coupling. The potentials at the atoms of an r²SCAN superlattice line up the two layers, whose middles are held while the interfaces relax, and the barriers are the mean of its two interfaces'."}, "check_against_measurements": {"summary": "The barrier for holes was compared with five measured junctions (Schafranek et al., 2011; Treske et al., 2015; Baniecki et al., 2017; Kim et al., 2019; Hoffmann et al., 2026), which are too few for a verdict. Two of the five are photoemission values that their authors think 0.3 and 0.4 eV too small, and two more junctions were left out since laboratories disagree. Its mean error was 0.58 eV in a value, more than the measured values' mean size of 0.34 eV, and 0.43 eV in a change between two junctions, which beats predicting no change (0.73 eV) only through one of the five. Two barriers calculated as 1.1 eV were measured as 0.16 and 0.30 eV, and one calculated as −0.54 eV as 0.15 eV. HSE06, which hadn't been chosen beforehand, did better on the same five, with 0.37 eV in a value and 0.16 eV in a change. The barrier for electrons did worse than predicting no change, with a mean error of 1.2 eV on six junctions, whose values were derived from valence offsets and gaps, or from tunnelling fits that their authors call underestimates (Kim et al., 2017 and 2019; Cho et al., 2021). Alloys and the gaps are unchecked.", "properties": {"barrier for holes": {"bar": "missed, with too few cases, an error in a change of 0.43 eV, against a bar of 0.35 and 0.73 for predicting no change, and an error in a value of 0.58 eV, against a bar of 0.17", "least_change_taken_as_resolved": "0.75 eV"}}, "failed": {"barrier for electrons": "an error in a change of 0.83 eV, against a bar of 0.13 and 0.27 for predicting no change"}}, "warnings": "An alloy is one small ordered cell, the interfaces are undoped, and the atoms don't vibrate. Whether a layer could be grown, or would relax its strain, separate or take another structure, is untested. Each bulk layer keeps a centre of inversion, so a ferroelectric is calculated unpolarised. The superlattice's free planes can polarise. In five junctions with a titanate, barring their moves in the plane changed the r²SCAN line-up by up to 0.05 eV. Relaxed in the DFT code's r²SCAN, eleven alloys' lattice constants lay from 0.1% below to 0.8% above the interpolated ones, so an alloy's strains can be out by that much. Two B cations in equal amounts are in rock-salt order, whose gap may be far from a random alloy's. The layers share an AO plane at one interface and a BO₂ plane at the other, and the barriers are the mean of the two. Those planes leave no charge even where the cations' valences differ, so any electron gas is left out.", "definitions": "The barrier for electrons is the second layer's conduction edge less the first's, and that for holes is the first's valence edge less the second's. Of the four methods, the last is the result, and the only one that the check against measurements speaks of. The substrate only sets the lattice in the plane. Strain is positive under tension, against a lattice that in an alloy is interpolated linearly between calculated ones.", "barriers_from_the_first_layer_into_the_second_eV": {"r²SCAN": {"electrons": -0.11, "holes": 0.2}, "HSE06": {"electrons": -0.125, "holes": 0.199}, "dielectric-dependent hybrid": {"electrons": -0.079, "holes": 0.298}, "that hybrid with spin–orbit coupling": {"electrons": -0.083, "holes": 0.307}}, "calculated_alignment": "between straddling and staggered, as one barrier is under 0.1 eV", "layers": [{"material": "K₀.₅Ag₀.₅TaO₃", "is_an_ordered_model_of_an_alloy": true, "strains_along_the_cell_vectors_in_the_plane_percent": [0.0, 0.0], "principal_strains_in_the_plane_percent": [0.0, 0.0], "strain_along_the_growth_percent": 0.54, "mean_bonds_A": {"Ta–O": 1.983}, "mean_B_O_B_angles_degrees": {"in the plane": 179.8, "across the plane": 179.8}, "electronic_permittivity_r2scan": 5.31, "share_of_exact_exchange": 0.188, "orbitals_of_the_edges_r2scan": {"valence": {"O 2p": 0.82, "Ag 4d": 0.178}, "conduction": {"Ta 5d": 1.0}}, "gap_eV": {"r²SCAN": 2.558, "HSE06": 3.53, "dielectric-dependent hybrid": 3.735, "that hybrid with spin–orbit coupling": 3.584}, "structure_before_relaxing_A": {"symbols": ["O", "O", "O", "O", "O", "O", "O", "O", "O", "O", "O", "O", "Ta", "Ta", "Ta", "Ta", "K", "Ag", "K", "Ag"], "cell": [[5.598, 0.0, 0.0], [0.0, 5.598, 0.0], [0.0, 0.0, 7.917]], "positions": [[1.25955, 1.53945, -0.197919], [4.05855, 1.25955, 0.197919], [1.53945, 4.33845, -0.197919], [4.33845, 4.05855, 0.197919], [0.279908, 0.0, 1.97925], [2.519092, 2.799, 1.97925], [1.25955, 1.53945, 4.156419], [4.05855, 1.25955, 3.760581], [1.53945, 4.33845, 4.156419], [4.33845, 4.05855, 3.760581], [-0.279908, 0.0, 5.93775], [3.078908, 2.799, 5.93775], [0.0, 0.0, 0.0], [2.799, 2.799, 0.0], [0.0, 0.0, 3.9585], [2.799, 2.799, 3.9585], [2.799, 0.0, 1.97925], [0.0, 2.799, 1.97925], [2.799, 0.0, 5.93775], [0.0, 2.799, 5.93775]]}, "structure_after_relaxing_A": {"symbols": ["O", "O", "O", "O", "O", "O", "O", "O", "O", "O", "O", "O", "Ta", "Ta", "Ta", "Ta", "K", "Ag", "K", "Ag"], "cell": [[5.598, 0.0, 0.0], [0.0, 5.598, 0.0], [0.0, 0.0, 7.959881]], "positions": [[1.400765, 1.398228, 7.957234], [4.196732, 1.397726, -3.3e-05], [1.401268, 4.200274, 7.959914], [4.197235, 4.199772, 0.002647], [0.00146, 0.002152, 1.98997], [2.796919, 2.797313, 1.98997], [1.400765, 1.398228, 3.982587], [4.196732, 1.397726, 3.979973], [1.401268, 4.200274, 3.979908], [4.197235, 4.199772, 3.977294], [5.59654, -0.002152, 5.969911], [2.801081, 2.800687, 5.969911], [-0.0, -0.0, -0.0], [2.799, 2.799, 0.0], [-0.0, -0.0, 3.979941], [2.799, 2.799, 3.979941], [2.79897, -4.2e-05, 1.98997], [1.6e-05, 2.798903, 1.98997], [2.79903, 4.2e-05, 5.969911], [-1.6e-05, 2.799097, 5.969911]]}}, {"material": "KTaO₃", "is_an_ordered_model_of_an_alloy": false, "strains_along_the_cell_vectors_in_the_plane_percent": [-0.8, -0.8], "principal_strains_in_the_plane_percent": [-0.8, -0.8], "strain_along_the_growth_percent": 0.29, "mean_bonds_A": {"Ta–O": 1.986}, "mean_B_O_B_angles_degrees": {"in the plane": 179.9, "across the plane": 179.9}, "electronic_permittivity_r2scan": 4.89, "share_of_exact_exchange": 0.205, "orbitals_of_the_edges_r2scan": {"valence": {"O 2p": 1.0}, "conduction": {"Ta 5d": 1.0}}, "gap_eV": {"r²SCAN": 2.648, "HSE06": 3.604, "dielectric-dependent hybrid": 3.955, "that hybrid with spin–orbit coupling": 3.808}, "structure_before_relaxing_A": {"symbols": ["O", "O", "O", "O", "O", "O", "O", "O", "O", "O", "O", "O", "Ta", "Ta", "Ta", "Ta", "K", "K", "K", "K"], "cell": [[5.598, 0.0, 0.0], [0.0, 5.598, 0.0], [0.0, 0.0, 8.018427]], "positions": [[1.25955, 1.53945, -0.200471], [4.05855, 1.25955, 0.200471], [1.53945, 4.33845, -0.200471], [4.33845, 4.05855, 0.200471], [0.279886, 0.0, 2.004607], [2.519114, 2.799, 2.004607], [1.25955, 1.53945, 4.209684], [4.05855, 1.25955, 3.808743], [1.53945, 4.33845, 4.209684], [4.33845, 4.05855, 3.808743], [-0.279886, 0.0, 6.01382], [3.078886, 2.799, 6.01382], [0.0, 0.0, 0.0], [2.799, 2.799, 0.0], [0.0, 0.0, 4.009214], [2.799, 2.799, 4.009214], [2.799, 0.0, 2.004607], [0.0, 2.799, 2.004607], [2.799, 0.0, 6.01382], [0.0, 2.799, 6.01382]]}, "structure_after_relaxing_A": {"symbols": ["O", "O", "O", "O", "O", "O", "O", "O", "O", "O", "O", "O", "Ta", "Ta", "Ta", "Ta", "K", "K", "K", "K"], "cell": [[5.598, 0.0, 0.0], [0.0, 5.598, 0.0], [0.0, 0.0, 8.003148]], "positions": [[1.398947, 1.400047, 8.002421], [4.197947, 1.398953, 0.000726], [1.400053, 4.199047, 8.002421], [4.199053, 4.197953, 0.000726], [0.000924, 0.00011, 2.000787], [2.798076, 2.79911, 2.000787], [1.398947, 1.400047, 4.0023], [4.197947, 1.398953, 4.000848], [1.400053, 4.199047, 4.0023], [4.199053, 4.197953, 4.000848], [5.597076, -0.00011, 6.002361], [2.799924, 2.79889, 6.002361], [0.0, -0.0, -0.0], [2.799, 2.799, -0.0], [0.0, -0.0, 4.001574], [2.799, 2.799, 4.001574], [2.79907, -2e-06, 2.000787], [-7e-05, 2.798998, 2.000787], [2.79893, 2e-06, 6.002361], [7e-05, 2.799002, 6.002361]]}}], "superlattice": {"thicknesses_A": {"K₀.₅Ag₀.₅TaO₃": 21.9, "KTaO₃": 26.0}, "atoms_held": [1, 3, 6, 8, 11, 14, 17, 20, 23, 26, 29, 31, 34, 36, 39, 42, 45, 48, 51, 53, 56, 59, 63, 66, 70, 73, 76, 79, 82, 85, 89, 92, 95, 98, 102, 105, 108, 111, 115, 118], "structure_before_relaxing_A": {"symbols": ["O", "O", "O", "O", "O", "O", "O", "O", "O", "O", "O", "O", "O", "O", "O", "O", "O", "O", "O", "O", "O", "O", "O", "O", "O", "O", "O", "O", "O", "O", "O", "O", "O", "Ta", "Ta", "Ta", "Ta", "Ta", "Ta", "Ta", "Ta", "Ta", "Ta", "Ta", "K", "K", "K", "Ag", "Ag", "Ag", "K", "K", "Ag", "Ag", "Ag", "O", "O", "O", "O", "O", "O", "O", "O", "O", "O", "O", "O", "O", "O", "O", "O", "O", "O", "O", "O", "O", "O", "O", "O", "O", "O", "O", "O", "O", "O", "O", "O", "O", "O", "O", "O", "O", "O", "O", "Ta", "Ta", "Ta", "Ta", "Ta", "Ta", "Ta", "Ta", "Ta", "Ta", "Ta", "Ta", "Ta", "K", "K", "K", "K", "K", "K", "K", "K", "K", "K", "K", "K", "K"], "cell": [[5.598, 0.0, 0.0], [0.0, 5.598, 0.0], [0.0, 0.0, 47.899904]], "positions": [[1.400765, 1.398228, 47.897257], [1.400765, 1.398228, 7.957234], [1.400765, 1.398228, 15.917115], [4.196732, 1.397726, 7.959848], [4.196732, 1.397726, 15.919729], [1.401268, 4.200274, 3.3e-05], [1.401268, 4.200274, 7.959914], [1.401268, 4.200274, 15.919795], [4.197235, 4.199772, 7.962528], [4.197235, 4.199772, 15.922409], [0.00146, 0.002152, 1.98997], [0.00146, 0.002152, 9.949851], [0.00146, 0.002152, 17.909732], [2.796919, 2.797313, 1.98997], [2.796919, 2.797313, 9.949851], [2.796919, 2.797313, 17.909732], [1.400765, 1.398228, 3.982587], [1.400765, 1.398228, 11.942468], [1.400765, 1.398228, 19.902349], [4.196732, 1.397726, 3.979973], [4.196732, 1.397726, 11.939854], [4.196732, 1.397726, 19.899735], [1.401268, 4.200274, 3.979908], [1.401268, 4.200274, 11.939789], [1.401268, 4.200274, 19.89967], [4.197235, 4.199772, 3.977294], [4.197235, 4.199772, 11.937175], [4.197235, 4.199772, 19.897056], [5.59654, 5.595848, 5.969911], [5.59654, 5.595848, 13.929792], [2.801081, 2.800687, 5.969911], [2.801081, 2.800687, 13.929792], [2.801081, 2.800687, 21.889673], [-0.0, -0.0, -0.0], [-0.0, -0.0, 7.959881], [-0.0, -0.0, 15.919762], [2.799, 2.799, 7.959881], [2.799, 2.799, 15.919762], [-0.0, -0.0, 3.979941], [-0.0, -0.0, 11.939822], [-0.0, -0.0, 19.899703], [2.799, 2.799, 3.979941], [2.799, 2.799, 11.939822], [2.799, 2.799, 19.899703], [2.79897, 5.597958, 1.98997], [2.79897, 5.597958, 9.949851], [2.79897, 5.597958, 17.909732], [1.6e-05, 2.798903, 1.98997], [1.6e-05, 2.798903, 9.949851], [1.6e-05, 2.798903, 17.909732], [2.79903, 4.2e-05, 5.969911], [2.79903, 4.2e-05, 13.929792], [5.597984, 2.799097, 5.969911], [5.597984, 2.799097, 13.929792], [5.597984, 2.799097, 21.889673], [1.398947, 1.400047, 23.889733], [1.398947, 1.400047, 31.892881], [1.398947, 1.400047, 39.896029], [4.197947, 1.398953, 23.891186], [4.197947, 1.398953, 31.894334], [4.197947, 1.398953, 39.897482], [4.197947, 1.398953, 0.000726], [1.400053, 4.199047, 23.889733], [1.400053, 4.199047, 31.892881], [1.400053, 4.199047, 39.896029], [4.199053, 4.197953, 23.891186], [4.199053, 4.197953, 31.894334], [4.199053, 4.197953, 39.897482], [4.199053, 4.197953, 0.000726], [0.000924, 0.00011, 25.891247], [0.000924, 0.00011, 33.894395], [0.000924, 0.00011, 41.897543], [2.798076, 2.79911, 25.891247], [2.798076, 2.79911, 33.894395], [2.798076, 2.79911, 41.897543], [1.398947, 1.400047, 27.89276], [1.398947, 1.400047, 35.895908], [1.398947, 1.400047, 43.899056], [4.197947, 1.398953, 27.891308], [4.197947, 1.398953, 35.894456], [4.197947, 1.398953, 43.897604], [1.400053, 4.199047, 27.89276], [1.400053, 4.199047, 35.895908], [1.400053, 4.199047, 43.899056], [4.199053, 4.197953, 27.891308], [4.199053, 4.197953, 35.894456], [4.199053, 4.197953, 43.897604], [5.597076, 5.59789, 21.889673], [5.597076, 5.59789, 29.892821], [5.597076, 5.59789, 37.895969], [5.597076, 5.59789, 45.899117], [2.799924, 2.79889, 29.892821], [2.799924, 2.79889, 37.895969], [2.799924, 2.79889, 45.899117], [-0.0, -0.0, 23.89046], [-0.0, -0.0, 31.893608], [-0.0, -0.0, 39.896756], [2.799, 2.799, 23.89046], [2.799, 2.799, 31.893608], [2.799, 2.799, 39.896756], [2.799, 2.799, 0.0], [-0.0, -0.0, 27.892034], [-0.0, -0.0, 35.895182], [-0.0, -0.0, 43.89833], [2.799, 2.799, 27.892034], [2.799, 2.799, 35.895182], [2.799, 2.799, 43.89833], [2.79907, 5.597998, 25.891247], [2.79907, 5.597998, 33.894395], [2.79907, 5.597998, 41.897543], [5.59793, 2.798998, 25.891247], [5.59793, 2.798998, 33.894395], [5.59793, 2.798998, 41.897543], [2.79893, 2e-06, 21.889673], [2.79893, 2e-06, 29.892821], [2.79893, 2e-06, 37.895969], [2.79893, 2e-06, 45.899117], [7e-05, 2.799002, 29.892821], [7e-05, 2.799002, 37.895969], [7e-05, 2.799002, 45.899117]]}, "structure_after_relaxing_A": {"symbols": ["O", "O", "O", "O", "O", "O", "O", "O", "O", "O", "O", "O", "O", "O", "O", "O", "O", "O", "O", "O", "O", "O", "O", "O", "O", "O", "O", "O", "O", "O", "O", "O", "O", "Ta", "Ta", "Ta", "Ta", "Ta", "Ta", "Ta", "Ta", "Ta", "Ta", "Ta", "K", "K", "K", "Ag", "Ag", "Ag", "K", "K", "Ag", "Ag", "Ag", "O", "O", "O", "O", "O", "O", "O", "O", "O", "O", "O", "O", "O", "O", "O", "O", "O", "O", "O", "O", "O", "O", "O", "O", "O", "O", "O", "O", "O", "O", "O", "O", "O", "O", "O", "O", "O", "O", "O", "Ta", "Ta", "Ta", "Ta", "Ta", "Ta", "Ta", "Ta", "Ta", "Ta", "Ta", "Ta", "Ta", "K", "K", "K", "K", "K", "K", "K", "K", "K", "K", "K", "K", "K"], "cell": [[5.598, 0.0, 0.0], [0.0, 5.598, 0.0], [0.0, 0.0, 47.899904]], "positions": [[1.400676, 1.398294, 47.898831], [1.400765, 1.398228, 7.957234], [1.40084, 1.398388, 15.917727], [4.196732, 1.397726, 7.959848], [4.196995, 1.398008, 15.919991], [1.400509, 4.199301, -0.000108], [1.401268, 4.200274, 7.959914], [1.401225, 4.200236, 15.920118], [4.197235, 4.199772, 7.962528], [4.197384, 4.199844, 15.922364], [0.000827, 0.00138, 1.990417], [0.00146, 0.002152, 9.949851], [0.001367, 0.00211, 17.911659], [2.797509, 2.798085, 1.990417], [2.796919, 2.797313, 9.949851], [2.797503, 2.798158, 17.911663], [1.400844, 1.398139, 3.983732], [1.400765, 1.398228, 11.942468], [1.401108, 1.398644, 19.90191], [4.196859, 1.397725, 3.981796], [4.196732, 1.397726, 11.939854], [4.197001, 1.39819, 19.900169], [1.401265, 4.20013, 3.981727], [1.401268, 4.200274, 11.939789], [1.401457, 4.200647, 19.900351], [4.197266, 4.199715, 3.979749], [4.197235, 4.199772, 11.937175], [4.197524, 4.200228, 19.898594], [5.596752, 5.596007, 5.969977], [5.59654, 5.595848, 13.929792], [2.800925, 2.800291, 5.969979], [2.801081, 2.800687, 13.929792], [2.800567, 2.80017, 21.893671], [4.6e-05, -2.5e-05, 0.002168], [0.0, 0.0, 7.959881], [9.1e-05, 7.6e-05, 15.920899], [2.799, 2.799, 7.959881], [2.799116, 2.799136, 15.920903], [3.5e-05, -0.000117, 3.980618], [0.0, 0.0, 11.939822], [0.000303, 0.000485, 19.902584], [2.799083, 2.798961, 3.980616], [2.799, 2.799, 11.939822], [2.799258, 2.799358, 19.902589], [2.799115, 5.597825, 1.98898], [2.79897, 5.597958, 9.949851], [2.799156, 5.598315, 17.91147], [-7e-06, 2.798731, 2.000295], [1.6e-05, 2.798903, 9.949851], [0.000222, 2.799184, 17.907145], [2.799044, -4.1e-05, 5.969872], [2.79903, 4.2e-05, 13.929792], [5.598019, 2.799043, 5.974397], [5.597984, 2.799097, 13.929792], [5.598153, 2.7994, 21.880713], [1.400293, 1.399529, 23.886003], [1.398947, 1.400047, 31.892881], [1.400048, 1.398959, 39.897278], [4.197436, 1.398778, 23.886947], [4.197947, 1.398953, 31.894334], [4.199037, 1.399954, 39.897714], [4.197839, 1.398633, -0.000123], [1.400927, 4.200264, 23.886772], [1.400053, 4.199047, 31.892881], [1.399082, 4.197994, 39.897294], [4.198005, 4.199817, 23.887361], [4.199053, 4.197953, 31.894334], [4.198037, 4.198973, 39.897737], [4.198049, 4.198922, 0.000719], [0.000347, 0.000581, 25.887139], [0.000924, 0.00011, 33.894395], [8.7e-05, 1e-06, 41.897802], [2.79901, 2.799238, 25.88714], [2.798076, 2.79911, 33.894395], [2.799113, 2.798935, 41.897803], [1.400194, 1.399086, 27.888123], [1.398947, 1.400047, 35.895908], [1.399764, 1.399301, 43.90024], [4.199319, 1.400437, 27.887845], [4.197947, 1.398953, 35.894456], [4.198841, 1.399706, 43.900359], [1.398821, 4.197937, 27.887963], [1.400053, 4.199047, 35.895908], [1.399354, 4.198216, 43.900121], [4.197965, 4.199317, 27.887697], [4.199053, 4.197953, 35.894456], [4.198457, 4.198611, 43.900252], [5.597603, 5.597764, 21.893671], [5.597609, 5.598044, 29.891317], [5.597076, 5.59789, 37.895969], [5.597921, 5.597758, 45.89956], [2.799459, 2.799143, 29.891316], [2.799924, 2.79889, 37.895969], [2.799027, 2.799172, 45.899558], [0.000144, 0.000512, 23.88431], [0.0, 0.0, 31.893608], [-0.0, -3.6e-05, 39.897413], [2.799284, 2.799615, 23.884308], [2.799, 2.799, 31.893608], [2.799094, 2.79896, 39.897413], [2.798836, 2.798822, 0.002166], [6.4e-05, 0.000199, 27.889008], [0.0, 0.0, 35.895182], [8.9e-05, -5.7e-05, 43.89951], [2.79908, 2.799189, 27.889005], [2.799, 2.799, 35.895182], [2.799115, 2.798993, 43.899509], [2.79912, 5.598393, 25.889151], [2.79907, 5.597998, 33.894395], [2.799043, 5.597968, 41.898336], [5.598175, 2.799393, 25.882463], [5.59793, 2.798998, 33.894395], [5.598114, 2.798979, 41.89864], [2.799277, 0.000553, 21.896419], [2.799019, 8.8e-05, 29.891173], [2.79893, 2e-06, 37.895969], [2.7992, -0.000143, 45.898489], [5.9e-05, 2.799093, 29.890848], [7e-05, 2.799002, 37.895969], [8.5e-05, 2.798956, 45.90501]]}}, "run_times": ["r²SCAN relaxation of a strained layer in the DFT code, 4 runs (20 atoms): 17 to 40 s each on 16 vCPUs (AMD EPYC).", "r²SCAN bands and permittivity of a strained layer in the DFT code, 2 runs (20 atoms): 44 to 146 s each on 16 vCPUs (AMD EPYC, Intel Xeon).", "r²SCAN, HSE06, dielectric-dependent hybrid and spin–orbit levels of a strained layer in the DFT code, 2 runs (20 atoms): 116 to 121 s each on 16 vCPUs (AMD EPYC).", "r²SCAN relaxation of the superlattice (120 atoms): 131 s on 16 vCPUs (AMD EPYC)."]}